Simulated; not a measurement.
{"formula": "BaTi4O6", "space_group": "Pmm2", "property": "refractive index and optical absorption", "method": {"name": "r²SCAN+U by independent particles, moved to HSE06's gap, without excitons, local fields, phonons or spin–orbit coupling", "program": "dft", "known_error": "We have no test on magnets, and in our tests on 54 other crystals with direct gaps over 1.2 eV, it missed the refractive index measured below the gap by 3% on average."}, "notes": ["Those differ slightly, which adds to the error of any difference between the runs, and can by itself fail a check.", "In a magnet one shift for all transitions is crude, and those within an ion's own shell, which colour many such crystals, are missing.", "HSE06 can hold up moments and open a false gap in a compound that is really a metal, as many with one d electron or a mixed valence are.", "The onsets share the error of HSE06's gap. In our tests on seven magnetic oxides of Ti or V, HSE06's gap was 0.9 to 2.2 eV wider than the measured one.", "The remaining notes are on the crystal's structure and ground state.", "r²SCAN+U can choose the wrong magnetic order, or give one to a crystal that really has none.", "A U can give moments to a compound with one d electron that really has none, as it does the metal SrVO₃, and VO₂, whose ions really pair.", "With a U, an order of the d orbitals can distort a crystal far more than it really does."], "caution": "Some of these results are doubtful; see the notes after them.", "values": {"refractive_index_at_long_wavelengths": 3.82, "electronic_permittivity": 14.6, "refractive_index_at_589_nm": 2.41, "refractive_index_at_589_nm_by_polarisation": {"along a": 2.11, "along b": 2.38, "along c": 2.75}, "birefringence_at_long_wavelengths": 0.283, "birefringence_at_589_nm": 0.635, "abbe_number": null, "onset_of_direct_absorption_at_1_per_μm_eV": 0.64, "onset_above_band_gap_eV": 0.35, "onset_of_direct_absorption_at_10_per_μm_eV": 0.93, "direct_absorption_at_589_nm_per_μm": 35, "efficiency_of_an_ideal_solar_cell_0.5_μm_thick_by_direct_absorption_percent": 4.2}, "structure": {"cell": {"a": 4.059, "b": 8.228, "c": 4.019}, "sites": [["Ba", "1a", 0, 0, 0], ["Ti", "1b", 0, 0.5, 0.4968], ["Ti", "1d", 0.5, 0.5, 0.9975], ["Ti", "2h", 0.5, 0.2378, 0.498], ["O", "1b", 0, 0.5, 0.9982], ["O", "1c", 0.5, 0, 0.5068], ["O", "2g", 0, 0.2497, 0.5025], ["O", "2h", 0.5, 0.2496, 0.0051]], "relaxed_in": "r²SCAN+U (U = 1.4 eV on Ti)", "starting_structure": "a calculated one from the Alexandria database"}, "ground_state": {"method": "r²SCAN+U", "program": "dft", "energy_above_hull_meV_per_atom": 62, "magnetic_order": "antiferromagnetic"}, "notes_on_the_results": {"notes": ["Every transition is moved up by 0.23 eV, which makes the least direct gap 0.63 eV, as in HSE06. The band gap in HSE06 is 0.30 eV, and without phonons nothing is absorbed between the two.", "The transition across r²SCAN+U's least direct gap is weak: its Kane energy 2|p|²/m is 0.17 eV, as a mean over polarisations (0.00 along a, 0.50 along b and 0.00 along c). No transition at that point up to 3.0 eV higher has a mean Kane energy of 1 eV.", "Some polarisation reaches 1 per μm at 0.63 eV, and at 0.81 eV all of them do, a spread of 0.17 eV. By axis, it is first reached at 0.81 eV along a, 0.63 eV along b and 0.69 eV along c.", "Up to 8 eV, the mean ε₂, smoothed, has peaks of 15 at 1.5 eV and 6.1 at 5.1 eV.", "Light of 589 nm lies above the direct gap, so the index there is the real part of a complex one, which we haven't tested and which can change fast with the wavelength. The mean index doesn't rise from 656 nm to 486, where it is 2.22 and 2.22, so it has no Abbe number.", "Sunlight (AM1.5G) offers 69.0 mA/cm² above the band gap of 0.30 eV, of which a film 500 nm thick on a mirror, with no reflection at its front, absorbs 60.8 by direct transitions. With only the radiative loss of a perfect absorber with that gap, a film's efficiency would be 4.2%.", "Where absorption is strong near so narrow a direct gap, a small error in that gap changes the index greatly, even at long wavelengths. So the index, the permittivity and any birefringence may be far off.", "The remaining notes are on the crystal's structure and ground state.", "The crystal's structure is within 0.1 Å of space group P4/mmm.", "The crystal's relaxation began in space group P4/mmm with 11 atoms in the primitive cell, and didn't keep that symmetry.", "The lowest calculated mixture of competing phases rests on the fitted energy of Ti, with which that metal's compounds are usually off by 0.1 eV for each of its atoms, and seldom by over 0.3. Alloys and other metal-rich compounds of Ti are left out in r²SCAN+U, and one of them might lower the mixture.", "Against the structure on which the magnetic orders were first compared, the lowest one's relaxation strains the crystal by up to 1.2%."]}, "run_times": {"this_property": ["HSE06 single point with band energies, 2 runs (22 atoms, 32 k-points, spin-polarised): 1.8 min (bands at 5 k-points) and 2.1 min (bands at 4 k-points) on 16 vCPUs (AMD EPYC).", "PBEsol+U single point, 2 runs (22 atoms, 12 k-points, spin-polarised): 13 to 14 s each on 4 vCPUs (AMD EPYC).", "PBEsol+U search for the lowest filling of the orbitals (22 atoms, 12 k-points, spin-polarised, light settings): 53 s on 4 vCPUs (AMD EPYC).", "HSE06 single point with band energies (22 atoms, 32 k-points, bands at 5 k-points, spin-polarised): 6.9 min on 16 vCPUs (AMD EPYC).", "r²SCAN+U single point with independent-particle optics, 2 runs (22 atoms, 400 k-points, spin-polarised): 92 s (1 k-point for the optics, 76 empty bands) and 37 min (111 empty bands) on 16 vCPUs (AMD EPYC).", "Together these used 13 vCPU-hours."]}}